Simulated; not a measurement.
{"formula": "La3CuAl2O9", "space_group": "P-3m1", "property": "refractive index and optical absorption", "method": {"name": "r²SCAN by independent particles, moved to HSE06's gap, without excitons, local fields, phonons or spin–orbit coupling", "program": "dft", "known_error": "We have no test on magnets, and in our tests on 54 other crystals with direct gaps over 1.2 eV, it missed the refractive index measured below the gap by 3% on average."}, "notes": ["The onsets share the error of HSE06's gap. In our tests on nine magnetic oxides of copper, HSE06's gap was always wider than the measured one, by 1.4 eV on average.", "The remaining notes are on the crystal's structure and ground state.", "r²SCAN can choose the wrong magnetic order, or give one to a crystal that really has none."], "caution": "Some of these results are doubtful; see the notes after them.", "values": {"refractive_index_at_long_wavelengths": 2.22, "electronic_permittivity": 4.94, "refractive_index_at_589_nm": 2.36, "refractive_index_at_589_nm_by_polarisation": {"across c": 2.38, "along c": 2.31}, "birefringence_at_long_wavelengths": 0.055, "birefringence_at_589_nm": 0.104, "abbe_number": null, "onset_of_direct_absorption_at_1_per_μm_eV": 2.75, "onset_above_band_gap_eV": 0.3, "onset_of_direct_absorption_at_10_per_μm_eV": 3.03, "direct_absorption_at_589_nm_per_μm": 0, "efficiency_of_an_ideal_solar_cell_0.5_μm_thick_by_direct_absorption_percent": 7.2}, "structure": {"cell": {"a": 5.387, "c": 6.606}, "sites": [["La", "1a", 0, 0, 0], ["La", "2d", "1/3", "2/3", 0.3396], ["Cu", "1b", 0, 0, 0.5], ["Al", "2d", "1/3", "2/3", 0.8409], ["O", "3e", 0.5, 0, 0], ["O", "6i", 0.1701, 0.8299, 0.6707]], "relaxed_in": "r²SCAN", "starting_structure": "a calculated one from the Alexandria database"}, "ground_state": {"method": "r²SCAN", "program": "dft", "energy_above_hull_meV_per_atom": 45, "magnetic_order": "antiferromagnetic"}, "notes_on_the_results": {"notes": ["Every transition is moved up by 1.42 eV, which makes the least direct gap 2.65 eV, as in HSE06. The band gap in HSE06 is 2.45 eV, and without phonons nothing is absorbed between the two.", "The transition across r²SCAN's least direct gap is weak: its Kane energy 2|p|²/m is 0.02 eV, as a mean over polarisations (0.03 across c and 0.00 along c). No transition at that point up to 3.0 eV higher has a mean Kane energy of 1 eV.", "The polarisations' onsets lie close together: their spread, from where one reaches 1 per μm to where all do, is 0.08 eV.", "Up to 10 eV, the mean ε₂, smoothed by 0.1 eV, has peaks of 4.9 at 3.6 eV, 1.2 at 5.6 eV, 4.9 at 7.4 eV and 6.5 at 9.2 eV.", "The mean index rises by 0.1744 from 656 to 486 nm, for an Abbe number of 7.8, which doesn't count, since the crystal absorbs at or near those wavelengths.", "Sunlight (AM1.5G) offers 6.8 mA/cm² above the band gap of 2.45 eV, of which a film 500 nm thick on a mirror, with no reflection at its front, absorbs 3.7 by direct transitions. With only the radiative loss of a perfect absorber with that gap, a film's efficiency would be 7.2%. That is as uncertain as the absorption near the edge.", "The shift exceeds the gap that it corrects, so the strength of the absorption near the edge is uncertain. Where that absorption is strong, the index is uncertain too, even at long wavelengths. In a magnet one shift for all transitions is crude, and those within an ion's own shell, which colour many such crystals, are missing. Its magnetic order, with its orbitals, has less symmetry than the given structure, and so adds to any difference between polarisations. Domains, or warmth, would average that part out. r²SCAN misplaces the f levels of La, so the transitions from or to them are unreliable.", "The order of its spins splits polarisations that the given structure makes alike, so the spread of the onsets is unsure, and the birefringence may owe something to that order.", "The remaining notes are on the crystal's structure and ground state.", "A non-collinear magnetic order, of which none was calculated, is likely to be lower.", "Without a U, the gap in r²SCAN of a compound with moments on an open d shell can be several times too narrow."]}, "run_times": {"this_property": ["HSE06 single point with band energies (30 atoms, 24 k-points, bands at 5 k-points, spin-polarised): 64 s on 16 vCPUs (AMD EPYC).", "r²SCAN single point with independent-particle optics (30 atoms, 120 k-points, 60-point k-mesh for the optics, 262 bands, k·p interpolation between the k-points, spin-polarised): 1.7 min on 16 vCPUs (AMD EPYC).", "r²SCAN single point with independent-particle optics (30 atoms, 120 k-points, 1 k-point for the optics, 109 empty bands, spin-polarised): 41 s on 16 vCPUs (AMD EPYC).", "Together these used 55 vCPU-minutes."]}}